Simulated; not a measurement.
{"formula": "TlAlSiO4", "space_group": "Pnma", "property": "lattice thermal conductivity", "of": {"temperature_K": 600}, "method": {"name": "the phonons' Boltzmann equation with three-phonon, four-phonon and isotope scattering, and wave-like tunnelling between branches, on forces from r²SCAN", "program": "The DFT code, phono3py 4.13 and FourPhonon 1.3, with our own scripts for the force constants", "known_error": "In our tests near 300 K, some in PBEsol, crystals that were too anharmonic for this method or had imaginary modes came out at 0.3 to 4 times the measured value."}, "notes": ["An element's sites are numbered in the order in which the structure lists them.", "Wavevectors q are in the reciprocal axes of the conventional cell.", "The vibrations are calculated without spin–orbit coupling, which can shift them with such heavy atoms.", "The remaining notes are on the crystal's structure and ground state.", "The gap in r²SCAN is typically 20 to 30% too narrow, by our tests.", "With spin–orbit coupling a gap in r²SCAN is usually too narrow, so it needn't be nearer the real one than the gap without."], "caution": "Some of these results are doubtful; see the notes after them.", "structure": {"cell": {"a": 8.198, "b": 5.408, "c": 9.51}, "sites": [["Tl", "4c", 0.009, 0.25, 0.1834], ["Al", "4c", 0.3079, 0.25, 0.9124], ["Si", "4c", 0.2087, 0.25, 0.5731], ["O", "4c", 0.0148, 0.25, 0.562], ["O", "4c", 0.269, 0.25, 0.734], ["O", "8d", 0.2146, 0.5075, 0.9932]], "relaxed_in": "r²SCAN", "starting_structure": "a measured one from the Crystallography Open Database"}, "values": {"conductivity_W_per_m_K": null}, "ground_state": {"method": "r²SCAN", "program": "dft", "energy_above_hull_meV_per_atom": 0, "magnetic_order": "none"}, "notes_on_the_results": {"notes": ["The conductivity isn't settled, since at 600 K the calculated widths of its phonons are on average 37.1% of their frequencies, counting none as over 100%, and we trust this perturbation theory only up to 8%. Without four-phonon scattering, whose calculated rates are unsure once they are so high, the mean width would be 13.1%. The fitted force constants give no imaginary phonon.", "The solution itself came to 1.21 W/(m K), as a mean over directions. That and the figures below may be far off, and count as no values. In our tests, crystals that were too anharmonic mostly came out at 0.4 to 0.9 times their measured conductivities, but CuI at 4 times. The force constants were fitted to the forces in 50 randomly displaced supercells, with Born charges found by perturbation theory with r²SCAN.", "By direction, the solution came to 0.99 W/(m K) along a, 1.26 along b and 1.37 along c.", "The heat capacity is 2.42 MJ/(m³ K). In displacements as large as classical thermal motion's, the cubic forces are 19% of the harmonic ones. The strongest bonds set that figure, which says little of a loosely held atom. Over all the modes, most of which carry little heat, the phonons' widths are on average 37.1% of their frequencies, and would be 13.1% without four-phonon scattering. Four-phonon collisions make 48% of the scattering of those that carry the heat.", "Half of the heat is carried by phonons below 275 cm⁻¹, and nine tenths below 639, in a spectrum that reaches 1190 and whose widest gap runs from 769 to 906. Half is carried by free paths of over 0.37 nm, in modes that hold 11% of the heat capacity. Half is carried by phonons that are faster than 3.0 km/s, and half by those that live longer than 0.12 ps. These medians follow whichever modes still carry the heat, so more scattering can raise them.", "By frequency, in steps of 100 cm⁻¹ from zero, the shares of the heat are 12, 24, 20, 7, 8, 16, 7 and 4%, with 3% above 800. By branch, counted from the lowest at each wavevector, the first 6 carry 1, 1, 1, 0, 1 and 0%, and the other 78 together 96%.", "These are the 8 modes with the largest shares of the heat on this mesh of 225 wavevectors, each with its number of equivalent wavevectors, its frequency, speed and lifetime, and their joint share: branch 26 at q = (1/5, 1/9, 2/5), ×8, 175 cm⁻¹, 7.3 km/s, 0.12 ps, 0.8%; branch 26 at q = (2/5, 1/9, 2/5), ×8, 173 cm⁻¹, 7.1 km/s, 0.12 ps, 0.8%; branch 21 at q = (2/5, 2/9, 1/5), ×8, 143 cm⁻¹, 6.8 km/s, 0.11 ps, 0.7%; branch 2 at q = (0, 0, 1/5), ×2, 18 cm⁻¹, 2.3 km/s, 1.9 ps, 0.5%; branch 33 at q = (1/5, 4/9, 1/5), ×8, 275 cm⁻¹, 4.2 km/s, 0.19 ps, 0.4%; branch 55 at q = (2/5, 2/9, 1/5), ×8, 513 cm⁻¹, 3.8 km/s, 0.25 ps, 0.4%; branch 15 at q = (2/5, 1/9, 2/5), ×8, 86 cm⁻¹, 4.7 km/s, 0.13 ps, 0.4%; branch 23 at q = (2/5, 1/9, 1/5), ×8, 134 cm⁻¹, 5.6 km/s, 0.10 ps, 0.4%. The modes nearest Γ also stand for the longer waves that the mesh misses, so their shares, and those of the lowest frequencies, depend on the mesh. The four-phonon rates are sampled at random, so the lifetime and share of a mode that is scattered mostly that way can be far off.", "It would be 40% higher without four-phonon scattering, the same with one isotope of each element, and the same by relaxation times, which treat every collision as resisting the flow. Tunnelling between modes gives 74% of it, or 0.90 W/(m K), which is left out of the shares of the heat above. In grains of 100 nm, whose walls scatter every phonon, it is 1.21 W/(m K), or 100% as much. That includes 0.90 W/(m K) of tunnelling, which was calculated again with the walls' scattering added to the modes' widths. Of the heat in those grains, tunnelling aside, half is carried below 275 cm⁻¹ and nine tenths below 639, and the lowest three branches carry 3%. With tunnelling, the conductivity within such a grain is 0.99 W/(m K) along a, 1.26 along b and 1.37 along c. Tunnelling isn't calculated again for the mean values without four-phonon scattering and with one isotope of each element, but is held at 0.90 W/(m K).", "By the fitted force constants, the lowest optical mode at Γ is 22 cm⁻¹, with 67% of its kinetic energy on Tl and 22% on O (12% on O2); and the lowest mode of the waves that double the cell, at q = (0, 1/2, 1/2), is 18 cm⁻¹, with 44% of its kinetic energy on Tl and 43% on O (27% on O2 and 15% on O3). Under 40 cm⁻¹ the fit can be off by tens of cm⁻¹, and can hide a weak instability. A mode can be low because its atoms are heavy, so these shares needn't show which atom is held most loosely.", "At 600 K its phonons are strongly damped. Heat then also shifts their frequencies, which is left out, and can change the value by a third or more. The widths and the four-phonon share may be too high, and the conductivity too low, since the crystal has stiff bonds, with phonons up to 1190 cm⁻¹, and where such bonds swing, as in a molecular ion, this method can overstate four-phonon scattering.", "In its harmonic spectrum, by frozen waves, a mode at Γ or on the zone's boundary is too soft, beside the calculation's noise, to be sure of its frequency or that it's real.", "The remaining notes are on the crystal's structure and ground state.", "The crystal's relaxation began in space group P2_1/c with 28 atoms in the primitive cell, and ended within 0.03 Å of the higher symmetry of space group Pnma.", "Learned potentials relaxed some other structures of this formula and put them higher, and DFT didn't calculate them, so one may still be lower."]}, "run_times": {"this_property": ["Drawing of randomly displaced supercells: 3 s on 4 vCPUs (Intel Xeon).", "r²SCAN single point, 54 runs: from 9 s (84 atoms, 3 k-points) to 35 s (140 atoms, 6 k-points) on 16 vCPUs, summing to 15 min.", "r²SCAN DFPT permittivity and Born charges with their ground state (28 atoms, 24 k-points, further k-points of its own for the field's response): 28 s on 16 vCPUs (AMD EPYC).", "phono3py and FourPhonon, phonon Boltzmann transport with three-phonon scattering and randomly sampled four-phonon processes, after a fit of force constants to given forces (28 atoms, 225 three-phonon q-points): 5.2 min on 16 vCPUs (Intel Xeon).", "Together these used 5.6 vCPU-hours."]}}